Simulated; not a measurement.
{"formula": "Ta3Fe20B6", "space_group": "Fm-3m", "property": "relaxed structure and formation energy", "method": {"name": "r²SCAN", "program": "dft", "known_error": "On magnetic metals in our tests, it missed measured formation enthalpies by 0.08 eV per atom and volumes by 2% on average. Its competing phases and elements may have used any of our builds. Put on one zero, their energies agreed within 0.13 meV per atom in nine of ten, but about one magnetic run in fifty ended in another state."}, "notes": ["A learned potential took the relaxation's first steps, and DFT finished it. No distortion of lower symmetry was looked for, except any that an order of spins or orbitals brings, so the crystal may be unstable against one.", "The values with spin–orbit coupling rest on a further run, with no atom moved and the spins started along c. All the others leave it out.", "The hull is built from a list of measured and predicted phases of these elements, in the same method. Most of those were relaxed by a learned potential and then loosely by DFT, which in a few left the potential's cell as it was.", "In our tests the cohesive energies of 22 transition metals missed by 0.4 eV per atom on average, and a compound carries its elements' errors in proportion.", "The states at the Fermi level are averaged over about 0.1 eV.", "A label such as Ta1 counts that element's sites, in the structure's order.", "The formation energy is relative to bcc Ta, ferromagnetic bcc Fe and α-rhombohedral B.", "Our list of phases has no other structure of this formula, so none was compared.", "r²SCAN puts the magnetic metals Cr, Fe and Co too low in energy beside many of their compounds, so one that has been made can seem unstable, most of all where that element is among its competing phases. In our tests, the formation energies of CoSb, Co₂P, Zr₂Co, HfCo₂, FeGe, FeSi and Cr₃Si lay about 0.1 to 0.2 eV per atom above measured ones, but those of Pt's alloys with Cr or Fe (CrPt₃, FePt, FePt₃ and Fe₃Pt) lay about as far below.", "r²SCAN can give a metal moments that are too large, or that the real one lacks, and can choose the wrong order."], "structure": {"cell": {"a": 10.751}, "sites": [["Ta", "4a", 0, 0, 0], ["Ta", "8c", 0.25, 0.25, 0.25], ["Fe", "32f", 0.3848, 0.3848, 0.3848], ["Fe", "48h", 0, 0.1743, 0.1743], ["B", "24e", 0.2704, 0, 0]], "relaxed_in": "r²SCAN", "before_relaxation": {"source": "a calculated one from the Alexandria database", "space_group": "Fm-3m", "cell": {"a": 10.684}, "sites": [["Ta", "4a", 0, 0, 0], ["Ta", "8c", 0.25, 0.25, 0.25], ["Fe", "32f", 0.3845, 0.3845, 0.3845], ["Fe", "48h", 0, 0.1731, 0.1731], ["B", "24e", 0.2714, 0, 0]]}}, "values": {"formation_energy_eV_per_atom": -0.181, "energy_above_hull_meV_per_atom": 79, "cohesive_energy_eV_per_atom": 5.5, "band_gap_eV": 0.0, "states_at_fermi_level_per_eV_per_atom": 0.5, "unenhanced_sommerfeld_coefficient_mJ_per_K2_per_mol_of_atoms": 1.19, "density_g_per_cm3": 9.22, "volume_Å3_per_atom": 10.71, "magnetic_order": "ferrimagnetic", "kind_of_order_is_decided_in_this_method": true, "net_moment_μB_per_formula_unit": 42.84, "formation_energy_with_spin_orbit_eV_per_atom": -0.183, "band_gap_with_spin_orbit_eV": 0.0, "states_at_fermi_level_with_spin_orbit_per_eV_per_atom": 0.52, "dimensions_of_bonding": 3, "is_polar": false, "nearest_neighbours_Å": {"Fe–B": 2.14, "Ta–Fe": 2.51}, "neighbours": {"Ta1": "12 Fe at 2.65 Å and 6 B at 2.91 Å", "Ta2": "16 Fe (4 at 2.51 and 12 at 2.92 Å)", "Fe1": "3 B at 2.14 Å, 9 Fe (3 at 2.48 and 6 at 2.66 Å) and 1 Ta at 2.51 Å", "Fe2": "2 B at 2.14 Å, 9 Fe (1 at 2.30, 4 at 2.65 and 4 at 2.66 Å) and 3 Ta (1 at 2.65 and 2 at 2.92 Å)", "B": "8 Fe at 2.14 Å and 1 Ta at 2.91 Å"}, "lowest_mixture_of_other_formulas": [{"formula": "Fe", "share_of_atoms": 0.431}, {"formula": "Fe2B", "space_group": "I4/mcm", "share_of_atoms": 0.31, "formation_energy_eV_per_atom": -0.243, "structure_is_from": "the Materials Project"}, {"formula": "Ta2FeB2", "space_group": "P4/mbm", "share_of_atoms": 0.259, "formation_energy_eV_per_atom": -0.717}], "energy_above_that_mixture_meV_per_atom": 79}, "run_times": {"relaxation_and_ground_state": ["The learned potential PET-OMat, first guess at the structure, which DFT may not use (29 atoms): 8 s on 4 vCPUs (AMD EPYC).", "r²SCAN single point (29 atoms, 3×3×3 k-mesh, spin-polarised): 52 s on 4 vCPUs (Intel Xeon).", "r²SCAN single point, 2 runs (29 atoms, 5×5×5 k-mesh, spin-polarised, light settings): 30 to 38 s each on 16 vCPUs (Intel Xeon).", "r²SCAN relaxation, 3 runs (spin-polarised): from 45 s (29 atoms, 5×5×5 k-mesh, 6 steps) to 2.1 min (58 atoms, 64 k-points, 7 steps) on 16 vCPUs (Intel Xeon), summing to 3.6 min.", "r²SCAN single point (29 atoms, 5×5×5 k-mesh, light settings): 20 s on 4 vCPUs (Intel Xeon).", "r²SCAN single point, 17 runs (spin-polarised): from 9 s to 94 s (both of those: 29 atoms, 5×5×5 k-mesh, light settings) on 16 vCPUs (Intel Xeon), summing to 12 min.", "r²SCAN single point with band energies (29 atoms, 7×7×7 k-mesh, bands at 47 k-points, spin-polarised): 65 s on 16 vCPUs (Intel Xeon).", "r²SCAN single point with density of states (29 atoms, 4×4×4 k-mesh, 8×8×8 k-mesh for the density of states, spin-polarised): 38 s on 16 vCPUs (Intel Xeon).", "r²SCAN+SOC single point with density of states (29 atoms, 4×4×4 k-mesh, 8×8×8 k-mesh for the density of states): 3.3 min on 16 vCPUs (Intel Xeon).", "Together these used 6.0 vCPU-hours."]}}